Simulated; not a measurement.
{"formula": "ZrVGe", "space_group": "I4/mmm", "property": "vacancy", "of": {"defect": "Ge vacancy", "charge": 0}, "method": {"name": "r²SCAN supercell, relaxed in a fixed cell", "program": "dft", "known_error": "In 25 pure metals the vacancy's energy was 0.3 eV from the measured one on average and up to 1.1 eV off; no alloy or metallic compound was checked, and of magnetic compounds only two oxides, whose O vacancies were 0.3 and 0.9 eV too high."}, "notes": ["It is in an antiferromagnetic supercell of 96 atoms that repeats every 10.6 Å.", "In the compound the chemical potential of Ge is at most its element's, and wherever it is lower, the vacancy costs less by as much."], "caution": "The crystal's structure or ground state is in some doubt; see the notes after the results.", "structure": {"cell": {"a": 3.759, "c": 14.547}, "sites": [["Zr", "4e", 0, 0, 0.1763], ["V", "4c", 0, 0.5, 0], ["Ge", "4e", 0, 0, 0.3721]], "relaxed_in": "r²SCAN", "starting_structure": "a calculated one from the Materials Project"}, "values": {"formation_energy_with_its_atom_put_in_its_element_eV": 4.08, "the_same_with_no_atom_moved_eV": 4.1, "element_as": "Ge (space group Fd-3m)", "change_of_net_moment_muB": 0.0}, "ground_state": {"method": "r²SCAN", "program": "dft", "energy_above_hull_meV_per_atom": 0, "magnetic_order": "antiferromagnetic"}, "notes_on_the_results": {"notes": ["Relaxing moves the nearest atoms: 4 V by 0.02 Å inwards; 5 Zr by 0.01 Å inwards.", "A learned potential (PET-OMat) gave DFT its first guess, and found no other low minimum by pushing the atoms around this vacancy.", "The remaining notes are on the crystal's structure and ground state.", "Only some starts reach its moments, and DFT often gives such a metal moments that the real one lacks, so this one's may not be real."]}, "run_times": {"this_property": ["The learned potential PET-OMat, relaxations of a supercell with a vacancy (95 atoms, 1 defect position): 28 s on 16 vCPUs (Intel Xeon).", "r²SCAN relaxation in a fixed cell, 2 runs (18 k-points, spin-polarised, 4 steps): 3.9 min (95 atoms) and 4.5 min (96 atoms) on 16 vCPUs (AMD EPYC).", "r²SCAN single point, 3 runs (spin-polarised): from 26 s (12 atoms, 768 k-points) to 12 min (95 atoms, 96 k-points) on 16 vCPUs (AMD EPYC), summing to 16 min.", "r²SCAN single point (12 atoms, 144 k-points, spin-polarised): 30 s on 4 vCPUs (AMD EPYC).", "Together these used 6.5 vCPU-hours.", "Its runs, timed or not, include those on the perfect crystal, but not any shared ones behind its element's energy."]}}